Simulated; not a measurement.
{"material": "amorphous SiO₂/largely crystalline HfO₂ with an oxide layer of Ti, at 10.9×10¹⁴ cations/cm²", "family": "thinner and thicker dipole layers between amorphous silica and largely crystalline hafnia", "design": {"dopant": "Ti", "codopant": null, "share": 50, "cations": 12}, "added_cations_1e14_per_cm2": {"Ti": 10.88}, "method": "Learned potentials made this structure. NEP89 quenched the two films, and PET-MAD relaxed them, and then, with every mass set to 25 u, melted the middle of the stack at 5000 K, held it at 3200 K for 4.5 ps, cooled it to 1400 K in 9 ps and then to 100 K, and relaxed it. r²SCAN at 500 eV (PAW, Γ point, dipole correction) then relaxed it for up to 12 steps, towards 0.12 eV/Å. Atoms tagged 0 stayed where the potentials put them, and those tagged 2 moved as one body. The undoped stacks' and crystalline oxides' values were calculated beforehand in the DFT code, with the same PAW files. A threshold shift is the vacuum step of a blank, which is the same stack with a layer of HfO₂, less this stack's. The blank's layer has as many cations as this one. What HSE06 adds to the blank is taken from a blank with eight. No cell was tested for whether bonds still join the silica to the hafnia.", "check_against_measurements": "At this dose the method failed its check. With La, Al and Y, mean shifts from the blank were 0.37 V off, where predicting no shift gives 0.29, though the three came out in the measured order. From the stack with no layer, which wasn't the check's zero, they were 0.20 V off. The measured values were interpolated or scaled from other doses, and the other elements and quantities are unchecked at this one. Measured with Ti alone, in other stacks: about +0.25 V for 1 nm of its oxide (Maeng et al., Applied Physics Letters 96, 082905, 2010).", "limits": "There is no silicon channel, gate metal or fixed charge, and the layer was put at the interface by hand. The potentials have no explicit long-range electrostatics. PET-MAD's energies favour large dipoles more than r²SCAN's do, so it probably exaggerates differences between layers. The slab's free faces can set its gap. The melt's height is fixed by an assumed volume for each oxide, which the added thickness mostly repeats.", "note": "This is one small glass. Its step scatters from glass to glass by 0.6 to 1.2 V, depending on the layer, so only the mean of many is a prediction. A state's shares are as the DFT code divides it among the atoms, and another division would give other shares.", "zero_of_the_shifts": "The blank only adds HfO₂ to HfO₂, which should shift nothing, yet its vacuum step lies 0.41 ± 0.05 V from that of the stack with no layer, for an unknown cause. So the zero of these shifts is unsure by about that much, and those from the blank were mostly more negative than the measured ones. This layer's mean shift is negative from the blank and positive from the stack with no layer, so the calculation doesn't show which way it moves a threshold.", "threshold_shift_of_all_cells_V": {"mean": -0.198, "standard_error": 0.073, "cells": 126, "mean_from_the_stack_with_no_layer": 0.211}, "r2SCAN": {"vacuum_step_hafnia_less_silica_eV": -1.735, "slab_gap_eV": 3.09, "highest_filled_state_shares": {"Si": 0.0, "O": 0.94, "Hf": 0.05, "Ti": 0.0}, "lowest_empty_state_shares": {"Si": 0.0, "O": 0.18, "Hf": 0.01, "Ti": 0.8}, "threshold_shift_V": 0.072, "largest_force_left_eV_per_angstrom": 0.072, "dopants": {"Ti": {"effective_coordination_number": 4.33, "oxygen_bond_angstrom": 1.865, "share_of_its_oxygens_on_Si": 0.32, "share_of_its_oxygens_on_Hf": 0.48}}, "Si_O_Si_bridges": 41, "oxygens_on_one_Si": 14, "O_O_bonds": 0}, "structure_from_the_learned_potentials": {"cell_angstrom": [10.5, 10.5, 30.0], "elements": "Si O O Si O O O O O O O O O O Si O O O O Si O Si O Si O O O Si O O Si O Si Si O O O O O Si O O Si Si Si Si Si O O O O O O Si Si O O O Si Si Si Si O O O O O O Si Si O O O O O Hf O O Hf Hf O O O Hf Hf O Hf O Hf O O Hf O O O O O O O O O O Hf Hf O Hf O Hf Hf Hf O O Hf O O O O O O O O Hf O O O O O O Hf O O Hf O Hf Hf O Hf O Hf Hf Hf O O O O Ti O O Ti Ti O O O Ti O O O O O O Ti O O O O O Ti Ti O O O Ti Ti O O Ti O O Ti Ti", "tags": "011000001100101101111111010100100110011011101011111001101100001100000110122221121212221222111222221221211121111121112211121121211222111122212122111111111111111111111111111111111111", "positions_angstrom": [[5.218, 5.362, 7.922], [0.831, 6.154, 11.703], [7.942, 3.846, 9.255], [4.324, 3.213, 6.033], [1.137, 1.319, 5.848], [6.629, 0.207, 6.051], [0.399, 10.289, 8.003], [4.559, 6.758, 7.363], [3.911, 3.028, 11.029], [1.551, 2.183, 10.366], [2.836, 3.386, 5.391], [2.194, 7.564, 6.579], [0.505, 8.118, 10.056], [7.838, 1.337, 8.168], [1.407, 3.346, 9.266], [9.314, 6.04, 9.974], [4.456, 1.588, 6.161], [9.006, 9.55, 9.451], [3.402, 5.984, 11.927], [9.978, 0.601, 13.238], [5.249, 5.081, 9.541], [4.274, 9.962, 9.335], [3.351, 0.628, 9.877], [8.931, 3.333, 15.473], [0.028, 6.51, 5.43], [9.977, 10.424, 11.766], [10.154, 7.907, 7.584], [10.204, 6.994, 10.96], [5.563, 3.87, 5.157], [4.366, 4.037, 7.455], [0.962, 3.218, 13.869], [4.326, 9.26, 6.21], [7.028, 4.199, 5.858], [9.253, 4.757, 8.993], [7.521, 5.714, 13.657], [3.38, 8.829, 8.575], [7.637, 2.713, 6.067], [5.036, 9.349, 10.592], [6.143, 4.055, 11.83], [1.472, 2.885, 6.127], [1.748, 4.095, 12.765], [4.78, 5.304, 13.996], [4.229, 6.617, 13.185], [0.607, 7.782, 6.26], [2.069, 5.16, 11.562], [0.201, 0.11, 6.381], [8.679, 10.364, 10.806], [5.957, 2.461, 9.708], [9.314, 7.522, 12.203], [10.346, 3.899, 14.846], [2.156, 2.458, 14.744], [1.792, 2.91, 7.719], [9.182, 0.542, 6.07], [5.284, 3.717, 10.484], [7.536, 2.275, 9.433], [9.522, 5.233, 7.48], [8.217, 1.423, 10.627], [10.348, 3.641, 9.299], [10.381, 8.952, 8.816], [7.81, 1.194, 6.566], [5.103, 0.162, 6.603], [3.623, 8.076, 7.149], [2.117, 4.653, 9.992], [7.754, 3.15, 14.314], [5.194, 0.178, 8.211], [0.514, 9.245, 5.546], [6.644, 5.122, 7.154], [0.252, 3.848, 5.654], [9.777, 5.136, 5.893], [2.956, 1.694, 10.986], [0.106, 2.1, 13.071], [8.309, 4.967, 5.171], [1.981, 9.977, 19.349], [5.495, 8.524, 23.019], [5.496, 5.805, 22.834], [1.998, 7.059, 24.416], [1.997, 5.806, 22.834], [5.211, 4.815, 16.602], [9.104, 6.103, 20.726], [5.493, 1.804, 24.408], [7.299, 2.016, 21.047], [3.743, 0.511, 24.772], [7.041, 9.852, 21.166], [7.244, 9.642, 23.305], [0.245, 4.396, 23.322], [1.992, 3.279, 23.026], [3.526, 8.587, 19.314], [7.242, 2.951, 24.842], [8.992, 1.804, 24.41], [8.995, 3.282, 23.029], [8.695, 2.043, 18.907], [5.489, 6.222, 20.794], [3.577, 1.951, 20.33], [7.244, 8.206, 24.838], [1.988, 0.555, 22.821], [8.999, 5.81, 22.84], [8.992, 0.557, 22.821], [1.997, 8.526, 23.018], [3.617, 7.142, 20.838], [0.243, 2.95, 24.843], [5.493, 0.553, 22.82], [3.903, 9.767, 17.525], [3.745, 4.394, 23.314], [1.963, 0.821, 20.791], [0.226, 4.795, 21.179], [7.316, 8.7, 19.416], [3.746, 8.207, 24.837], [1.854, 5.989, 20.663], [7.336, 3.438, 19.544], [3.931, 3.647, 19.279], [3.398, 7.496, 14.245], [7.225, 4.662, 21.195], [5.496, 7.058, 24.417], [5.473, 7.741, 19.264], [1.758, 7.462, 19.033], [3.84, 4.594, 21.125], [7.242, 0.509, 24.777], [3.748, 5.762, 24.789], [1.852, 7.784, 16.309], [3.838, 2.511, 17.26], [5.661, 0.239, 13.18], [3.746, 9.642, 23.301], [5.562, 5.017, 19.128], [3.334, 10.09, 15.032], [7.246, 5.762, 24.795], [7.334, 8.561, 14.23], [8.996, 8.528, 23.027], [0.396, 1.976, 20.633], [9.152, 1.065, 20.779], [5.495, 3.278, 23.023], [0.253, 5.763, 24.798], [1.992, 1.804, 24.409], [5.459, 7.807, 16.087], [5.58, 0.829, 20.724], [6.704, 1.293, 14.44], [7.324, 7.21, 20.864], [0.247, 9.644, 23.303], [0.24, 0.509, 24.778], [8.998, 7.061, 24.423], [0.21, 8.857, 19.44], [7.245, 4.396, 23.32], [5.871, 10.359, 18.985], [3.743, 2.952, 24.838], [0.25, 8.207, 24.836], [8.629, 4.989, 19.052], [4.906, 0.794, 17.588], [0.206, 9.969, 21.197], [0.635, 10.363, 14.135], [8.926, 5.95, 17.407], [3.472, 8.405, 15.843], [0.184, 5.858, 17.379], [7.812, 9.59, 17.198], [8.496, 0.594, 13.848], [5.424, 6.391, 17.467], [5.258, 2.878, 14.519], [7.216, 6.963, 17.586], [8.901, 10.09, 19.442], [3.902, 9.932, 21.074], [5.416, 7.524, 12.594], [2.62, 4.904, 16.076], [6.294, 4.339, 13.591], [8.384, 4.465, 16.491], [2.834, 0.982, 12.424], [5.668, 2.363, 19.043], [2.394, 4.912, 18.912], [0.248, 7.316, 20.943], [8.457, 7.2, 13.797], [3.972, 3.71, 15.795], [9.128, 7.563, 19.015], [0.022, 10.207, 17.617], [6.012, 0.768, 16.233], [2.276, 0.652, 14.118], [7.287, 8.267, 16.079], [9.0, 1.876, 16.198], [8.826, 7.152, 15.666], [5.913, 9.241, 12.17], [7.532, 9.498, 11.519], [3.732, 7.049, 17.656], [1.962, 6.18, 17.265], [9.046, 0.566, 17.593]]}, "structure_after_r2SCAN": {"cell_angstrom": [10.5, 10.5, 30.0], "elements": "Si O O Si O O O O O O O O O O Si O O O O Si O Si O Si O O O Si O O Si O Si Si O O O O O Si O O Si Si Si Si Si O O O O O O Si Si O O O Si Si Si Si O O O O O O Si Si O O O O O Hf O O Hf Hf O O O Hf Hf O Hf O Hf O O Hf O O O O O O O O O O Hf Hf O Hf O Hf Hf Hf O O Hf O O O O O O O O Hf O O O O O O Hf O O Hf O Hf Hf O Hf O Hf Hf Hf O O O O Ti O O Ti Ti O O O Ti O O O O O O Ti O O O O O Ti Ti O O O Ti Ti O O Ti O O Ti Ti", "tags": "011000001100101101111111010100100110011011101011111001101100001100000110122221121212221222111222221221211121111121112211121121211222111122212122111111111111111111111111111111111111", "positions_angstrom": [[5.218, 5.362, 7.922], [0.873, 6.076, 11.576], [8.022, 3.847, 9.26], [4.324, 3.213, 6.033], [1.137, 1.319, 5.848], [6.629, 0.207, 6.051], [0.399, 10.289, 8.003], [4.559, 6.758, 7.363], [4.002, 3.02, 11.048], [1.612, 2.249, 10.368], [2.836, 3.386, 5.391], [2.194, 7.564, 6.579], [0.59, 8.138, 10.014], [7.838, 1.337, 8.168], [1.489, 3.405, 9.258], [9.288, 6.138, 9.946], [4.456, 1.588, 6.161], [9.013, 9.535, 9.455], [3.472, 6.083, 11.871], [10.079, 0.651, 13.182], [5.279, 5.09, 9.536], [4.27, 9.966, 9.324], [3.351, 0.626, 9.88], [9.096, 3.43, 15.373], [0.028, 6.51, 5.43], [10.072, 10.479, 11.706], [10.154, 7.907, 7.584], [10.288, 7.013, 10.899], [5.563, 3.87, 5.157], [4.366, 4.037, 7.455], [1.088, 3.279, 13.79], [4.326, 9.26, 6.21], [7.028, 4.199, 5.858], [9.29, 4.814, 9.009], [7.69, 5.753, 13.591], [3.38, 8.829, 8.575], [7.637, 2.713, 6.067], [5.08, 9.357, 10.555], [6.268, 4.066, 11.767], [1.472, 2.885, 6.127], [1.921, 4.118, 12.696], [4.897, 5.343, 13.907], [4.38, 6.666, 13.091], [0.607, 7.782, 6.26], [2.192, 5.184, 11.487], [0.201, 0.11, 6.381], [8.741, 10.392, 10.795], [6.0, 2.48, 9.664], [9.497, 7.621, 12.162], [10.461, 4.043, 14.687], [2.23, 2.514, 14.715], [1.792, 2.91, 7.719], [9.182, 0.542, 6.07], [5.345, 3.724, 10.461], [7.58, 2.291, 9.421], [9.522, 5.233, 7.48], [8.253, 1.442, 10.623], [10.462, 3.81, 9.388], [10.381, 8.952, 8.816], [7.81, 1.194, 6.566], [5.103, 0.162, 6.603], [3.623, 8.076, 7.149], [2.316, 4.67, 9.924], [7.874, 3.208, 14.271], [5.194, 0.178, 8.211], [0.514, 9.245, 5.546], [6.644, 5.122, 7.154], [0.252, 3.848, 5.654], [9.777, 5.136, 5.893], [3.004, 1.719, 10.979], [0.231, 2.139, 13.021], [8.309, 4.967, 5.171], [2.254, 10.081, 19.209], [5.785, 8.686, 22.876], [5.786, 5.968, 22.691], [2.288, 7.222, 24.273], [2.287, 5.968, 22.691], [5.474, 4.906, 16.458], [9.39, 6.247, 20.59], [5.783, 1.966, 24.264], [7.593, 2.178, 20.919], [4.033, 0.674, 24.629], [7.341, 10.015, 21.025], [7.534, 9.804, 23.162], [0.535, 4.559, 23.179], [2.282, 3.442, 22.882], [3.792, 8.696, 19.189], [7.532, 3.114, 24.699], [9.282, 1.967, 24.267], [9.285, 3.445, 22.886], [8.948, 2.147, 18.766], [5.791, 6.368, 20.652], [3.857, 2.077, 20.189], [7.534, 8.368, 24.695], [2.278, 0.718, 22.678], [9.289, 5.973, 22.697], [9.282, 0.72, 22.678], [2.287, 8.689, 22.875], [3.9, 7.271, 20.706], [0.533, 3.113, 24.7], [5.783, 0.716, 22.677], [4.198, 9.883, 17.434], [4.035, 4.556, 23.171], [2.245, 0.941, 20.642], [0.514, 4.939, 21.04], [7.593, 8.846, 19.272], [4.036, 8.37, 24.694], [2.136, 6.122, 20.527], [7.62, 3.567, 19.402], [4.206, 3.783, 19.154], [3.641, 7.644, 14.134], [7.491, 4.82, 21.05], [5.786, 7.22, 24.274], [5.752, 7.886, 19.126], [2.018, 7.56, 18.9], [4.131, 4.724, 20.99], [7.532, 0.672, 24.634], [4.038, 5.925, 24.646], [2.085, 7.885, 16.207], [4.099, 2.634, 17.158], [5.706, 0.218, 13.14], [4.036, 9.805, 23.158], [5.831, 5.159, 18.984], [3.452, 10.219, 15.019], [7.536, 5.925, 24.652], [7.526, 8.6, 14.14], [9.286, 8.691, 22.884], [0.681, 2.097, 20.465], [9.437, 1.194, 20.629], [5.785, 3.441, 22.88], [0.543, 5.926, 24.654], [2.282, 1.966, 24.266], [5.699, 7.922, 15.983], [5.876, 0.986, 20.592], [6.788, 1.345, 14.295], [7.622, 7.367, 20.716], [0.537, 9.807, 23.16], [0.53, 0.672, 24.635], [9.288, 7.224, 24.28], [0.486, 8.983, 19.291], [7.535, 4.559, 23.176], [6.187, 10.52, 18.856], [4.033, 3.114, 24.695], [0.54, 8.37, 24.693], [8.926, 5.103, 18.944], [5.168, 0.923, 17.49], [0.493, 10.109, 21.056], [0.692, 10.383, 14.1], [9.186, 6.045, 17.292], [3.699, 8.526, 15.751], [0.439, 5.894, 17.212], [8.09, 9.67, 17.099], [8.587, 0.662, 13.774], [5.669, 6.492, 17.339], [5.39, 2.934, 14.405], [7.46, 7.038, 17.457], [9.198, 10.198, 19.31], [4.19, 10.073, 20.935], [5.626, 7.468, 12.472], [2.851, 5.017, 15.958], [6.44, 4.408, 13.512], [8.56, 4.54, 16.426], [2.884, 1.006, 12.414], [5.946, 2.509, 18.918], [2.675, 5.039, 18.787], [0.523, 7.463, 20.812], [8.636, 7.238, 13.716], [4.202, 3.825, 15.688], [9.419, 7.665, 18.836], [0.3, 10.322, 17.471], [6.272, 0.832, 16.128], [2.319, 0.712, 14.106], [7.528, 8.36, 15.981], [9.315, 1.981, 16.075], [9.062, 7.23, 15.562], [5.98, 9.239, 12.108], [7.614, 9.521, 11.527], [3.986, 7.172, 17.534], [2.203, 6.276, 17.154], [9.322, 0.674, 17.447]]}, "run_times": ["melt and quench of 2 cells with the learned potential PET-MAD, 64 runs (180 atoms): 2,387 to 5,662 s each on 4 vCPUs (AMD EPYC, Intel Xeon).", "r²SCAN relaxation, 128 runs (180 atoms): 97 to 650 s each on 16 vCPUs (AMD EPYC, Intel Xeon).", "HSE06 single point, 4 runs (180 atoms): 464 to 600 s each on 16 vCPUs (AMD EPYC)."]}